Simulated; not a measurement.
{"formula": "Ba2SeS", "space_group": "R-3m", "property": "point defect", "of": {"defect": "Eu on Ba's site"}, "method": {"name": "HSE06 supercell at one k-point, with the atoms held where r²SCAN+rVV10 left them after a search in PBEsol, and corrected for its size", "program": "VASP 6.6.1, with our DFT code for the band gap and the permittivities, and pydefect 0.10.1 for the correction", "known_error": "Levels of a 4f shell weren't checked against measurement, but in r²SCAN Eu's lay 1.1 and 2.9 eV nearer the valence band, in two crystals, than an empirical model of spectra puts them."}, "notes": ["Charges from +3 to −1 were calculated, in a supercell of 48 atoms whose images lie 12.2 Å apart. There, at one mean-value k-point, away from Γ, VASP relaxed 17 defect structures with PBEsol, and then, with r²SCAN+rVV10, the best at each charge that the defect held. A relaxation stops, often at its first step in the second functional, once it is predicted to gain under 4 meV more in the first or 8 meV in the second, and that gain is counted. One that runs out of steps may have up to 50 meV left. The size correction (after Kumagai and Oba) uses a static permittivity of 12.3 to 12.4 by axis.", "Each charge's spin was set by Hund's rule.", "The remaining notes are on the crystal's structure and ground state.", "The gap in r²SCAN+rVV10 is typically 20 to 30% too narrow, by our tests."], "caution": "Some of these results are doubtful; see the notes after them.", "values": {"stable_charges": null, "transition_levels": null}, "structure": {"cell": {"a": 4.595, "c": 22.526}, "sites": [["Ba", "6c", 0, 0, 0.2473], ["Se", "3a", 0, 0, 0], ["S", "3b", 0, 0, 0.5]], "relaxed_in": "r²SCAN+rVV10", "starting_structure": "a calculated one from the Alexandria database"}, "ground_state": {"method": "r²SCAN+rVV10", "program": "our DFT code", "energy_above_hull_meV_per_atom": 4, "magnetic_order": "none"}, "notes_on_the_results": {"notes": ["VASP then ran HSE06 on three of the defect's structures and on the perfect cell, with the atoms held. Those are the states that were stable in r²SCAN or might become so, with any other spin that lay lowest in PBEsol but that neither of the two could hold, and the hybrid hasn't tested any other charge. The valence-band top is the perfect cell's highest level, moved by r²SCAN's step from its k-point to the true top, and the gap of 2.9 eV is HSE06's by our DFT code.", "Its levels in HSE06 aren't settled, since not every run finished soundly.", "Counting from the valence-band top, the study from r²SCAN+rVV10's energies, in the same gap, has (+1/0) at 1.09 eV.", "These further numbers aren't settled. A state at a charge of +2 isn't counted, since some of the charge is in a band. If it is counted, then by HSE06's own states, at +2 and 0, (+2/0) lies 0.31 eV above the valence-band top. The energy of so spread a hole depends on the cell. At its one k-point, the perfect crystal's highest filled level lies 0.10 eV below the valence-band top, and the hole gains up to 0.08 eV by exchange with itself."]}, "run_times": {"this_property": ["Our DFT code, r²SCAN single point, 2 runs (4 atoms): 4 s (64 k-points) and 5 s (256 k-points) on 4 vCPUs (AMD EPYC).", "Our DFT code, r²SCAN single point with band energies, 2 runs (4 atoms, 64 k-points): 5 s (bands at 9 k-points) and 6 s (bands at 48 k-points) on 4 vCPUs (AMD EPYC).", "Our DFT code, HSE06 single point (4 atoms, 64 k-points): 10 s on 16 vCPUs (Intel Xeon).", "Our DFT code, r²SCAN single point with band energies (4 atoms, 196 k-points, bands at 4 k-points): 10 s on 4 vCPUs (Intel Xeon).", "Our DFT code, r²SCAN DFPT Γ-point phonons, permittivity and Born charges with their ground state (4 atoms, 108 k-points, further k-points of its own for the field's response): 57 s on 4 vCPUs (Intel Xeon).", "pydefect, finite-size charge corrections, 21 runs: 1 to 3 s each on 4 vCPUs, summing to 45 s.", "Its runs, timed or not, include those on the perfect crystal, and the semilocal search for the defect's structures."]}}